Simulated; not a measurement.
{"stack_from_the_bottom_up": "Al3Zr(114) | 7 atomic planes of Ta-terminated rock-salt TaN(111) | Al3Zr(114)", "subject": "The electrical resistance and the adhesion of a thin crystalline layer between two conductors, as at the floor of a via in a chip's wiring.", "series": ["Conductors on both sides of 7 atomic planes of Ta-terminated rock-salt TaN(111) (what changes is the conductor, and with it the match of the lattices)", "Liners between two crystals of Al3Zr(114) (what changes is the liner, which is one sheet, a film of about 1 nm, or a few such films)"], "method": {"structure": "Plane-wave PAW r²SCAN in our DFT code, at 0 K, with a smooth cutoff centred on 510 eV and no spin–orbit coupling. The slab has 129 atoms and 58 Å², with vacuum beyond it and a dipole correction. Its crystals share one plane lattice, at which each bulk was relaxed along the normal. Each lead's outer planes keep that bulk's spacing, and the upper ones move as one block. The rest was relaxed with 16 k-points in the plane and 0.2 eV of Gaussian smearing, without spin.", "search": "The learned potentials PET-MAD-XS and PET-MAD proposed forms, in 450 relaxations and short anneals. Those varied each crystal's translation and twin, and the number of each lead's atoms at its face (by whole formula units), which come from or go to its bulk. 2 of 2 independent searches ended within 0.01 J/m² of PET-MAD's lowest. r²SCAN relaxed 4 forms, and the lowest that kept both leads' crystals whole is given. The faces, their terminations and orientation, and the repeat were chosen, and not searched. The interfaces were kept sharp, so mixing and reaction weren't tried. A separate search, which let N move, follows the structure.", "resistance": "Landauer transmission at zero bias between two semi-infinite perfect crystals, from plane-wave PAW DFT in our DFT code, in r²SCAN, PBEsol and LAK (the meta-GGA of Lebeda, Aschebrock and Kümmel), all on one structure. The junction's potential comes from a slab of 193 atoms, with about 15 Å or more of each crystal, k-points that span 38 Å or more, a Gaussian smearing of 0.1 eV and no search for lower electronic states. Each crystal's potential comes from a bulk run of its own. The plane waves fade out smoothly around 510 eV in r²SCAN, 480 eV in PBEsol and 570 eV in LAK. The conductance per area, G, is averaged over the electrons' energies at 300 K, with the atoms at rest, and is summed over 1,002 inequivalent k-points in r²SCAN, which the program refined. With G₁ and G₂ the perfect crystals' ballistic conductances, the specific resistance is 1/G − (1/G₁ + 1/G₂)/2, a formula that takes the arriving electrons' directions to be randomised. 1 fΩ m² is 10⁻¹⁵ Ω m².", "adhesion": "The work of adhesion parts two materials. A bare lead is left with a perfect, pure face, for which any atoms come from or go to its bulk, and a film stays on its other side. The stack has the same layers from both ends, so only its upper side was parted. Each half keeps the stack's plane lattice, and was shaken and relaxed by r²SCAN, with no search for reconstructions. The energies are single points with 30 k-points and 0.15 eV of smearing, extrapolated to none, each with a search for lower electronic states, which tries other magnetic orders in r²SCAN only. PBEsol and RPBE use r²SCAN's structures, scaled evenly to their own mean volume of the two leads."}, "checks_and_errors": {"resistance": "This method missed its lab check. On sharp joins of 27 pairs of elemental metals, the main method differed from the resistances measured in cold, mostly sputtered multilayers by a factor of 1.8 on average, with 16 too high, and several off by over threefold. A magnet counted by a quarter of the sum of its two spins' resistances. Without the 4 pairs that mix most in those samples the mean factor was 1.6. Where two pairs' measurements differ by over 75%, it ordered them rightly 83% of the time. Through a layer of h-BN it was many orders of magnitude under the one measurement, whose transferred sheet may not have been in clean contact. We found no usable measurement for a conducting liner, a residue or a compound's join. As a second code, SIESTA with TBtrans repeated 88 of our smaller junctions in PBEsol, on the same structures and by the same formula. Of those, 53 had a liner or residue, and 81 were drawn at random. It gave no result on 2 more. It hadn't finished 2 more. Our DFT code's whole resistance differed from SIESTA's by a median 1.9%, and by at most 17%.", "adhesion": "Works of adhesion missed our lab check, on 12 similar pairs, nearly all with Cu. Clean cells at 0 K differed from the measurements, most of which were made hot, by 99% of their size on average (10 too high).", "our_tests_of_these_stacks": "In 12 stacks, longer leads with refined k-points moved the resistance by under 4%, but by 9% through graphene. In eight, denser k-points moved the work by under 1%. Relaxing 4 Å more of each lead moved the work by up to 3%, and the resistance by up to 4% in six joins and by 5, 9 and 21% through three crystalline films. In 11 such stacks drawn at random, a search of twice the effort from another seed found a form over 0.01 J/m² lower once, by 0.08 J/m². The match matters more: Mo(001) | TiN(001) | Mo(001) had about three times the resistance and twice the adhesion with Mo[100] along TiN[110], atom for atom, as with their cube axes aligned, at 8:9 cells. ", "limits": "The film has no vacancies or grain boundaries, and its atoms are at rest, so it lacks a real film's own resistivity, and its resistance needn't rise with its thickness. A real liner is often amorphous, off its formula or oxidised. A small repeat has no widely spaced misfit dislocations, and fixes the crystals' orientation and strain. The given work keeps TaN's Ta face ideal, both in the stack and bare, though the bare face is only a local minimum. "}, "layers_in_r²SCAN": {"lower Al3Zr": {"crystal": "D023", "surface_cells": 1, "principal_strains_in_the_plane_percent": [1.9, -1.6], "strain_along_the_normal_percent": -0.1}, "TaN": {"crystal": "rock salt", "surface_cells": 7, "principal_strains_in_the_plane_percent": [3.4, -3.5], "height_from_its_lowest_atom_to_its_highest_A": 8.08, "mean_and_largest_distance_of_an_atom_from_its_crystal's_site_A": [0.26, 0.56], "least_angle_between_its_closest_rows_of_metal_atoms_and_those_of_the_crystal_below_deg": 26}, "upper Al3Zr": {"crystal": "D023", "surface_cells": 1, "principal_strains_in_the_plane_percent": [1.9, -1.6], "strain_along_the_normal_percent": -0.1, "least_angle_between_its_closest_rows_of_metal_atoms_and_those_of_the_crystal_below_deg": 26, "orientation": "the lower lead's"}, "atoms_added_to_the_lower_and_the_upper_lead's_perfect_face": [0, 0]}, "resistance": {"by_method": {"r²SCAN": {"specific_resistance_fOhm_m2": 3.62, "conductance_per_fOhm_m2": 0.162, "perfect_crystal's_ballistic_conductance_per_fOhm_m2": 0.392, "percent_of_channels_reflected": 58.7, "program's_estimate_of_the_k_sum's_error_in_the_conductance_percent": 0.7}, "PBEsol": {"specific_resistance_fOhm_m2": 3.49, "conductance_per_fOhm_m2": 0.1659, "perfect_crystal's_ballistic_conductance_per_fOhm_m2": 0.395, "percent_of_channels_reflected": 58.0, "program's_estimate_of_the_k_sum's_error_in_the_conductance_percent": 0.7}, "LAK": {"specific_resistance_fOhm_m2": 3.69, "conductance_per_fOhm_m2": 0.1596, "perfect_crystal's_ballistic_conductance_per_fOhm_m2": 0.388, "percent_of_channels_reflected": 58.9, "change_in_the_resistance_on_every_other_k_point_percent": 3.3}}, "range_across_methods_as_percent_of_their_mean": 5.5, "what_it_adds_to_a_via_of_10_by_10_nm_in_r²SCAN_ohm": 36.2}, "adhesion": {"TaN | upper Al3Zr": {"work_of_adhesion_J_m2": {"r²SCAN": 3.73, "PBEsol": 3.9, "RPBE": 3.23}, "work_functions_of_the_parted_faces_in_r²SCAN_eV": {"lower half": 4.82, "upper half": 4.25}}}, "other_low_forms": [{"r²SCAN_energy_over_the_given_form_J_m2": 0.016, "r²SCAN_specific_resistance_fOhm_m2": 3.74}], "with_copper_for_comparison": {"Cu(111) | 7 atomic planes of Ta-terminated rock-salt TaN(111) | Cu(111)": {"specific_resistance_fOhm_m2": {"r²SCAN": 2.15, "PBEsol": 2.08, "LAK": 2.22}, "least_work_of_adhesion_J_m2": {"r²SCAN": 4.02, "PBEsol": 4.27, "RPBE": 3.26}, "notes": ["These values are for the TaN's ideal Ta face. The lowest form that we found with N moved out from beneath such a face (2 N at the lower face and 2 N at the upper face, where each plane has 9 sites) is 0.63 J/m² lower in r²SCAN (8% of the two interfaces' summed works). Its resistance in fΩ m² is 3.26 in r²SCAN, 3.02 in PBEsol and 3.39 in LAK. Parting that form where it has such N takes 3.08 and 3.06 J/m² in r²SCAN, counted to bare TaN that keeps the moved N, and not to the ideal bare face, which mostly lies higher. That form also has the other twin and another number of atoms at a conductor's face."]}}, "bonds_and_charges_in_r²SCAN": {"lower Al3Zr | TaN": {"spacing_of_the_two_first_layers_A": 2.39, "their_ranges_of_heights_A": [0.77, 0.37], "pairs_of_the_two_materials": {"Al-N": {"shortest_A": 3.5}, "Al-Ta": {"shortest_A": 2.64, "within_3.19_A": {"per_nm2": 22.2, "mean_A": 2.84}}, "Zr-Ta": {"shortest_A": 2.87, "within_3.48_A": {"per_nm2": 10.3, "mean_A": 3.18}}}, "atoms_at_the_interface": {"lower Al3Zr": {"Zr": {"atoms": 2}, "Al": {"atoms": 6}}, "TaN": {"Ta": {"atoms": 7}}}}, "TaN | upper Al3Zr": {"spacing_of_the_two_first_layers_A": 2.39, "their_ranges_of_heights_A": [0.38, 0.77], "pairs_of_the_two_materials": {"N-Al": {"shortest_A": 3.5}, "Ta-Al": {"shortest_A": 2.64, "within_3.19_A": {"per_nm2": 22.2, "mean_A": 2.84}}, "Ta-Zr": {"shortest_A": 2.87, "within_3.48_A": {"per_nm2": 10.3, "mean_A": 3.18}}}, "atoms_at_the_interface": {"TaN": {"Ta": {"atoms": 7}}, "upper Al3Zr": {"Zr": {"atoms": 2}, "Al": {"atoms": 6}}}}, "the leads' deeper relaxed planes": {"lower Al3Zr": {"Zr": {"atoms": 4}, "Al": {"atoms": 12}}, "upper Al3Zr": {"Zr": {"atoms": 4}, "Al": {"atoms": 12}}}}, "notes": ["These values are for the TaN's ideal Ta face. The lowest form that we found with N moved out from beneath such a face (3 N at the lower face and 3 N at the upper face, where each plane has 7 sites) is 1.70 J/m² lower in r²SCAN (23% of the two interfaces' summed works). Its resistance in fΩ m² is 4.57 in r²SCAN, 4.28 in PBEsol and 4.89 in LAK. Parting that form where it has such N takes 2.73 J/m² in r²SCAN, counted to bare TaN that keeps the moved N, and not to the ideal bare face, which mostly lies higher."], "structure": {"about": "The relaxed slab. Its first 16 atoms and its next 16 are perfect crystal, which the lower and the upper lead continue.", "cell_A": [[5.5677, 0.0, 0.0], [-2.7838, 10.4971, 0.0], [0.0, 0.0, 45.0]], "atoms_A": [["Zr", 0.0, 9.255, 8.97], ["Al", 0.0, 4.097, 8.92], ["Al", 4.178, 1.472, 8.916], ["Al", 1.39, 1.472, 8.916], ["Al", 1.392, 6.721, 8.916], ["Al", -1.392, 6.721, 8.916], ["Al", 2.784, 9.344, 8.912], ["Zr", 2.784, 4.186, 8.862], ["Zr", 2.784, 7.678, 6.607], ["Al", 2.784, 2.52, 6.558], ["Al", -1.39, 10.392, 6.554], ["Al", 1.39, 10.392, 6.554], ["Al", 4.176, 5.143, 6.554], ["Al", 1.392, 5.143, 6.554], ["Al", 0.0, 7.767, 6.55], ["Zr", 0.0, 2.609, 6.5], ["Zr", -0.287, 7.514, 35.64], ["Al", 2.497, 2.174, 35.69], ["Al", 1.105, 10.048, 35.694], ["Al", -1.679, 10.048, 35.694], ["Al", 3.887, 4.8, 35.694], ["Al", 1.107, 4.8, 35.694], ["Al", 2.497, 7.425, 35.698], ["Zr", -0.287, 2.085, 35.748], ["Zr", 2.497, 9.091, 38.003], ["Al", -0.287, 3.751, 38.053], ["Al", 1.105, 1.128, 38.057], ["Al", 3.889, 1.128, 38.057], ["Al", 1.103, 6.377, 38.057], ["Al", -1.677, 6.377, 38.057], ["Al", -0.287, 9.002, 38.06], ["Zr", 2.497, 3.662, 38.11], ["Zr", -0.154, 3.491, 16.048], ["Al", 2.561, 8.388, 16.358], ["Al", 1.203, 6.136, 15.587], ["Al", -1.448, 6.174, 16.189], ["Al", 1.761, 1.267, 16.238], ["Al", 4.605, 0.569, 16.159], ["Al", 2.621, 3.818, 16.31], ["Zr", -0.21, 8.88, 15.965], ["Zr", 2.869, 1.934, 13.772], ["Al", -0.032, 7.355, 13.548], ["Al", 4.176, 4.667, 13.673], ["Al", 1.388, 4.551, 13.543], ["Al", 1.376, 9.874, 13.696], ["Al", -1.405, 9.94, 13.661], ["Al", 0.076, 1.995, 13.673], ["Zr", 2.765, 7.365, 13.586], ["Zr", 0.0, 0.346, 11.371], ["Al", 2.779, 5.659, 11.291], ["Al", 1.412, 3.036, 11.242], ["Al", 4.184, 3.059, 11.292], ["Al", -1.408, 8.327, 11.269], ["Al", 1.383, 8.325, 11.272], ["Al", 2.786, 0.435, 11.289], ["Zr", -0.006, 5.785, 11.199], ["Ta", 1.067, 9.148, 18.519], ["Ta", -1.642, 7.638, 18.638], ["Ta", 1.071, 6.128, 18.263], ["Ta", 3.938, 4.634, 18.577], ["Ta", 1.128, 3.078, 18.612], ["Ta", 3.709, 1.68, 18.47], ["Ta", 0.854, 0.079, 18.419], ["N", 0.364, 7.617, 19.808], ["N", 2.742, 6.142, 19.642], ["N", 0.304, 4.652, 19.805], ["N", 3.119, 3.147, 19.899], ["N", 0.042, 1.548, 19.635], ["N", 3.272, 0.149, 19.933], ["N", 2.852, 9.137, 19.761], ["Ta", -0.763, 9.169, 20.88], ["Ta", 2.217, 7.617, 21.136], ["Ta", -0.768, 6.143, 20.901], ["Ta", 2.243, 4.704, 21.126], ["Ta", -0.535, 3.021, 21.075], ["Ta", 1.996, 1.578, 20.905], ["Ta", 5.029, 0.133, 21.168], ["N", -1.348, 7.659, 22.37], ["N", 0.992, 6.151, 22.175], ["N", 4.225, 4.618, 22.342], ["N", 1.249, 3.136, 22.306], ["N", 3.84, 1.654, 22.27], ["N", 1.505, 0.122, 22.436], ["N", 1.061, 9.111, 22.241], ["Ta", 3.064, 9.153, 23.475], ["Ta", 0.476, 7.6, 23.731], ["Ta", 3.036, 6.14, 23.444], ["Ta", 0.501, 4.694, 23.706], ["Ta", 3.032, 3.252, 23.536], ["Ta", 0.254, 1.569, 23.485], ["Ta", 3.265, 0.129, 23.71], ["N", 2.428, 7.633, 24.851], ["N", -0.775, 6.124, 24.679], ["N", 2.455, 4.724, 24.976], ["N", -0.622, 3.126, 24.712], ["N", 2.193, 1.621, 24.806], ["N", 5.323, 0.131, 24.969], ["N", -0.651, 9.153, 24.803], ["Ta", 1.355, 9.132, 25.973], ["Ta", -1.354, 7.621, 26.092], ["Ta", 1.643, 6.194, 26.192], ["Ta", -1.212, 4.593, 26.142], ["Ta", 1.368, 3.195, 25.999], ["Ta", 4.126, 1.638, 26.034], ["Ta", 1.425, 0.145, 26.348], ["Zr", 2.65, 2.781, 28.563], ["Al", 2.72, 8.382, 28.252], ["Al", 1.293, 0.136, 29.025], ["Al", 3.945, 0.099, 28.422], ["Al", 0.735, 5.005, 28.373], ["Al", 3.458, 5.704, 28.452], ["Al", -0.124, 2.453, 28.301], ["Zr", -0.077, 7.889, 28.645], ["Zr", -0.375, 4.339, 30.839], ["Al", -0.256, 9.414, 31.063], ["Al", 3.888, 1.605, 30.938], ["Al", 1.108, 1.722, 31.068], ["Al", -1.664, 6.896, 30.915], ["Al", 1.117, 6.829, 30.949], ["Al", 2.419, 4.277, 30.938], ["Zr", 2.514, 9.405, 31.025], ["Zr", 2.496, 5.927, 33.239], ["Al", 5.285, 0.613, 33.32], ["Al", 1.084, 3.236, 33.368], ["Al", 3.88, 3.213, 33.318], ["Al", 1.12, 8.442, 33.341], ["Al", -1.671, 8.445, 33.338], ["Al", -0.29, 5.837, 33.322], ["Zr", 2.502, 0.488, 33.411]]}, "forms_with_N_moved_into_an_interface": {"method": "A separate search moved N from the plane just beneath either Ta face into the interface, and left vacancies. An N counts as moved if it ends beyond the outer Ta plane's mean height. In 495 relaxations, the learned potentials PET-MAD-XS and PET-MAD varied how many moved, their places and the crystals' translation. r²SCAN relaxed their lowest form for 4 counts of moved N. The share between the two faces is the potentials' choice, and an energy covers both. N wasn't taken from deeper planes or dissolved in a neighbour, so a lower form may well exist, and no barrier was calculated. The single points, transmissions and partings are made as for the given form, and the last two only where this one is lower.", "r²SCAN_energy_over_the_lowest_ideal_form_on_the_relaxations'_k_points_J_m2": {"0 N at the lower face and 1 at the upper": -0.31, "2 N at the lower face and 3 at the upper": -1.36, "3 N at the lower face and 3 at the upper": -1.71, "4 N at the lower face and 3 at the upper": -1.45}, "the_lowest": {"form": "At lower Al3Zr | TaN, 3 N, for a plane's 7, lie 1.1 to 1.2 Å beyond the mean height of the TaN's outer Ta plane, and 1.9 to 2.0 Å from the nearest atom (Al) of the other material. At TaN | upper Al3Zr, 3 N, for a plane's 7, lie 1.1 to 1.2 Å beyond the mean height of the TaN's outer Ta plane, and 1.9 to 2.0 Å from the nearest atom (Al) of the other material.", "single_point_energy_over_the_given_form_J_m2": {"r²SCAN": -1.7, "PBEsol": -1.56, "RPBE": -1.59}, "specific_resistance_fOhm_m2": {"r²SCAN": 4.57, "PBEsol": 4.28, "LAK": 4.89}, "work_of_adhesion_with_the_moved_N_left_on_the_TaN_J_m2": {"lower Al3Zr | TaN": {"r²SCAN": 2.73, "PBEsol": 3.02, "RPBE": 2.21}, "TaN | upper Al3Zr": {"r²SCAN": 2.73, "PBEsol": 3.02, "RPBE": 2.21}}, "notes": ["Its work is counted to a bare face that keeps that N, whereas the given form's is counted to the ideal one. So it can be the smaller though this stack is lower, and a cut that takes the N from the TaN wasn't tried.", "The TaN's distortion and the other material's face can change too, so the changes in energy and resistance needn't be the moved N's alone."], "structure": {"about": "The relaxed slab. Its first 16 atoms and its next 16 are perfect crystal, which the lower and the upper lead continue.", "cell_A": [[5.5677, 0.0, 0.0], [-2.7838, 10.4971, 0.0], [0.0, 0.0, 45.0]], "atoms_A": [["Zr", 0.0, 9.255, 8.97], ["Al", 0.0, 4.097, 8.92], ["Al", 4.178, 1.472, 8.916], ["Al", 1.39, 1.472, 8.916], ["Al", 1.392, 6.721, 8.916], ["Al", -1.392, 6.721, 8.916], ["Al", 2.784, 9.344, 8.912], ["Zr", 2.784, 4.186, 8.862], ["Zr", 2.784, 7.678, 6.607], ["Al", 2.784, 2.52, 6.558], ["Al", -1.39, 10.392, 6.554], ["Al", 1.39, 10.392, 6.554], ["Al", 4.176, 5.143, 6.554], ["Al", 1.392, 5.143, 6.554], ["Al", 0.0, 7.767, 6.55], ["Zr", 0.0, 2.609, 6.5], ["Zr", 3.944, 2.351, 35.636], ["Al", -1.623, 7.509, 35.686], ["Al", -0.231, 4.885, 35.69], ["Al", 2.553, 4.885, 35.69], ["Al", -0.233, 10.134, 35.69], ["Al", 2.554, 10.134, 35.69], ["Al", 1.161, 2.262, 35.694], ["Zr", 1.161, 7.42, 35.744], ["Zr", 1.161, 3.928, 37.999], ["Al", 1.161, 9.086, 38.049], ["Al", 2.553, 6.463, 38.053], ["Al", -0.231, 6.463, 38.053], ["Al", -0.233, 1.214, 38.053], ["Al", 2.554, 1.214, 38.053], ["Al", 3.944, 3.839, 38.056], ["Zr", -1.623, 8.997, 38.106], ["Zr", -0.013, 3.488, 16.03], ["Al", 3.217, 8.771, 16.239], ["Al", 1.3, 6.155, 15.817], ["Al", -1.507, 6.092, 16.039], ["Al", 1.249, 1.013, 16.144], ["Al", 4.042, 1.097, 15.965], ["Al", 2.753, 3.745, 16.071], ["Zr", 0.338, 8.837, 15.99], ["Zr", 2.743, 1.94, 13.7], ["Al", -0.002, 7.269, 13.623], ["Al", 4.132, 4.652, 13.645], ["Al", 1.363, 4.605, 13.56], ["Al", 1.422, 9.93, 13.63], ["Al", -1.361, 9.888, 13.742], ["Al", -0.031, 2.043, 13.633], ["Zr", 2.784, 7.37, 13.609], ["Zr", 0.013, 0.335, 11.373], ["Al", 2.779, 5.676, 11.287], ["Al", 1.389, 3.054, 11.253], ["Al", 4.158, 3.061, 11.261], ["Al", -1.384, 8.324, 11.286], ["Al", 1.397, 8.318, 11.277], ["Al", 2.794, 0.421, 11.274], ["Zr", -0.007, 5.79, 11.215], ["Ta", -0.91, 4.297, 18.656], ["Ta", 1.989, 2.787, 18.565], ["Ta", 4.813, 1.303, 18.569], ["Ta", -0.839, 10.291, 18.558], ["Ta", 1.881, 8.826, 18.618], ["Ta", -0.861, 7.33, 18.528], ["Ta", 1.9, 5.81, 18.529], ["N", 3.808, 2.797, 17.426], ["N", 1.014, 1.296, 19.852], ["N", 0.959, 10.354, 17.431], ["N", -1.785, 8.806, 19.832], ["N", 0.975, 7.314, 17.412], ["N", 3.771, 5.846, 19.838], ["N", 1.037, 4.29, 19.822], ["Ta", 2.964, 4.167, 20.983], ["Ta", -0.084, 2.821, 20.965], ["Ta", 2.961, 1.272, 20.95], ["Ta", 2.724, 10.3, 21.001], ["Ta", 0.148, 8.847, 20.948], ["Ta", 2.712, 7.292, 20.958], ["Ta", 0.202, 5.978, 20.956], ["N", 1.906, 2.774, 22.228], ["N", 4.833, 1.304, 22.369], ["N", -0.882, 10.305, 22.239], ["N", 2.046, 8.834, 22.379], ["N", -0.854, 7.283, 22.297], ["N", 1.976, 5.804, 22.304], ["N", -0.762, 4.326, 22.31], ["Ta", 1.239, 4.317, 23.649], ["Ta", 3.803, 2.761, 23.659], ["Ta", 1.227, 1.308, 23.606], ["Ta", 0.99, 10.337, 23.657], ["Ta", -1.532, 8.788, 23.642], ["Ta", 0.988, 7.442, 23.625], ["Ta", 3.749, 5.63, 23.652], ["N", 0.168, 2.803, 24.775], ["N", 2.992, 1.254, 27.176], ["N", -2.63, 10.313, 24.755], ["N", 0.144, 8.811, 27.181], ["N", 2.915, 7.318, 24.786], ["N", 0.18, 5.762, 24.77], ["N", 2.976, 4.295, 27.196], ["Ta", -0.755, 4.278, 26.079], ["Ta", 2.07, 2.783, 25.989], ["Ta", 4.79, 1.317, 26.049], ["Ta", -0.862, 10.306, 26.038], ["Ta", 1.962, 8.821, 26.043], ["Ta", -0.706, 7.312, 25.952], ["Ta", 2.051, 5.799, 26.078], ["Zr", -1.604, 8.12, 28.578], ["Al", 0.734, 2.838, 28.369], ["Al", 2.651, 5.453, 28.791], ["Al", -0.109, 5.516, 28.569], ["Al", 5.486, 0.098, 28.463], ["Al", 2.694, 0.013, 28.642], ["Al", 1.198, 7.863, 28.537], ["Zr", 3.613, 2.772, 28.618], ["Zr", 1.207, 9.667, 30.907], ["Al", 3.952, 4.339, 30.984], ["Al", -0.182, 6.956, 30.962], ["Al", 2.586, 7.002, 31.047], ["Al", 2.528, 1.677, 30.978], ["Al", -0.257, 1.72, 30.865], ["Al", -1.587, 9.564, 30.974], ["Zr", 1.165, 4.238, 30.998], ["Zr", 1.151, 0.775, 33.233], ["Al", 1.168, 5.931, 33.32], ["Al", 2.559, 8.553, 33.354], ["Al", -0.211, 8.546, 33.346], ["Al", -0.237, 3.283, 33.32], ["Al", 2.55, 3.289, 33.33], ["Al", 3.937, 0.689, 33.333], ["Zr", 3.955, 5.817, 33.392]]}}}, "run_times": ["r²SCAN relaxation of a bulk crystal, in our DFT code (8 atoms): 50 s on 16 vCPUs (AMD EPYC).", "r²SCAN relaxation of a bulk crystal, in our DFT code (2 atoms): 6 s on 8 vCPUs (AMD EPYC).", "r²SCAN relaxation of the bulk crystals on their common plane lattice, in our DFT code (8 atoms): 433 s on 16 vCPUs (Intel Xeon).", "search for the stack's forms with the learned potentials PET-MAD-XS and PET-MAD, 2 runs (129 atoms): 907 to 1,012 s each on 16 vCPUs (AMD EPYC).", "r²SCAN relaxation of the stack, in our DFT code, 4 runs (129 atoms): 751 to 6,379 s each on 16 vCPUs (Intel Xeon).", "r²SCAN single point, in our DFT code, 6 runs (89 to 129 atoms): 82 to 106 s each on one H100.", "r²SCAN relaxation of one of the parted halves, in our DFT code, 2 runs (40 to 89 atoms): 139 to 882 s each on 16 vCPUs (Intel Xeon).", "r²SCAN single point, in our DFT code, in which at least one calculation stopped for want of memory, 3 runs: 793 to 1,278 s each on 16 vCPUs (Intel Xeon).", "PBEsol relaxation of a bulk crystal, in our DFT code (8 atoms): 63 s on 16 vCPUs (Intel Xeon).", "PBEsol single point, in our DFT code, in which at least one calculation stopped for want of memory, 3 runs: 175 to 756 s each on 16 vCPUs (AMD EPYC, Intel Xeon).", "PBEsol single point, in our DFT code, 5 runs (89 to 129 atoms): 39 to 58 s each on one H100.", "RPBE relaxation of a bulk crystal, in our DFT code (8 atoms): 91 s on 16 vCPUs (Intel Xeon).", "RPBE single point, in our DFT code, in which at least one calculation stopped for want of memory, 3 runs: 205 to 261 s each on 16 vCPUs (Intel Xeon).", "RPBE single point, in our DFT code, 5 runs (89 to 129 atoms): 39 to 52 s each on one H100.", "r²SCAN single point, in our DFT code, 3 runs (40 atoms): 325 to 392 s each on 16 vCPUs (AMD EPYC).", "PBEsol single point, in our DFT code, 3 runs (40 atoms): 140 to 323 s each on 16 vCPUs (AMD EPYC, Intel Xeon).", "RPBE single point, in our DFT code, 3 runs (40 atoms): 183 to 291 s each on 16 vCPUs (AMD EPYC).", "r²SCAN transmission in our DFT code, 4 runs (193 atoms): 84 to 395 s each on one H100.", "PBEsol transmission in our DFT code, 3 runs (193 atoms): 73 to 366 s each on one H100.", "LAK transmission in our DFT code, 2 runs (193 atoms): 97 to 101 s each on one H100.", "search for forms with N moved into an interface with the learned potentials PET-MAD-XS and PET-MAD (129 atoms): 551 s on 16 vCPUs (Intel Xeon).", "r²SCAN relaxation of the stack, in our DFT code, 4 runs (129 atoms): 34 to 37 s each on one H100.", "r²SCAN relaxation of one of the parted halves, in our DFT code, 4 runs (40 to 89 atoms): 9 to 21 s each on one H100."]}